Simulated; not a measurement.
{"property": "migration barrier of a dopant or an impurity", "host": "Cu2O", "host_structure": "cuprite", "guest": "Pt", "defect": "interstitial Pt", "charge": 0, "unpaired_electrons": 0, "choice_of_charge": "A rough first look in r²SCAN tried the charges +2, +1 and 0. This one was taken as the lowest of those over part of the gap. It needn't be the stable one at a given Fermi level.", "definition": "The highest point of the lowest path that was found on which the guest can travel without end in at least one direction, counted from the defect's lowest form (a form is a relaxed local minimum), at a fixed charge and spin. As for diffusion in equilibrium, the path needn't pass through that form, though a guest that starts there has to get out of it first. The guest may take a host atom's site while that atom stays beside it (within 3.3 Å for the lowest form, unless the path has a lower one, and about 4.7 Å on the way, or 0.3 Å more in the larger cell). It leaves out the energy to form the defect, and any trapping at others.", "method": "Plane-wave PAW DFT in our DFT code, on the host's r²SCAN lattice, with the supercell fixed and all atoms free. Forms were relaxed from many starts and joined by climbing-image elastic bands, in r²SCAN at 420 eV, in 96 sites with one mean-value k-point. The search then went on from its low forms and hops in 192 sites with one mean-value k-point. In all it took 174 relaxations and 132 bands in r²SCAN. r²SCAN's barrier is from single points on the deciding structures, at 520 eV with 2×2×2 k-points. HSE06's adds to each of those the change from r²SCAN to HSE06 in the 96-site cell, where both relaxed the forms and the bands. HSE06 had no search of its own. The barrier has no spin polarisation. Single points at 420 eV, with the searches' k-points, then tested the lowest form and the highest saddle against r²SCAN's triplet and, if that lay under 2.5 eV above, against a start with opposite spins. Warnings about magnetism can come from those. There is no zero-point, thermal, spin–orbit or added dispersion term.", "known_errors": "Against measured barriers of interstitials, r²SCAN missed 13 in covalent semiconductors, mostly silicon, by 0.11 eV on average (at worst 0.75 too low); 5 of H, Li and He in TiO₂, SnO₂ and In₂O₃ by 0.42 eV on average (at worst 1.15 too low); and 10 loosely measured ones, most in nitrides, by 0.43 eV on average (at worst 1.15 too low). HSE06 did about as well. None was of a halogen or in HfO₂, ZrO₂ or Al₂O₃, and a measured barrier can include trapping or be along a harder direction. The search can miss a lower form or path. A second one, with other random starts and twice the effort, moved 3 of 97 barriers by over 0.1 eV. VASP, on the same structures, came within 0.02 eV of 18 r²SCAN barriers of closed-shell defects in hosts with a gap, on average, and 0.11 at worst.", "doubts": ["Some of these results are doubtful; see the notes after them."], "migration_barrier_eV": {"r2SCAN": 0.54, "HSE06": null}, "r2SCAN_barrier_is_for_travel": "in all three dimensions", "why_null": {"HSE06": "In the smaller cell the highest point of its hop was an end that had to be held in place, so HSE06's change wasn't taken at a saddle."}, "directions": {"about": "These are r²SCAN's as relaxed, and those by extent count from form A. Directions and planes are in the conventional cell, and stand for their equivalents, which together may span more dimensions than one path does. All but the lowest had a lighter search, and so are upper bounds.", "r2SCAN_barriers_by_extent_of_travel_eV": {"in all three dimensions": 0.5}, "if_it_never_rests_on_a_host_site": {"r2SCAN_barrier_eV": 0.46, "from_a_form_whose_r2SCAN_energy_is_eV": 0.21, "which_is": "Pt 0.9 Å from a site of Cu, with a displaced Cu atom 2.4 Å from it. Nearest to the guest are 1 O at 2.12 Å and 4 Cu at 2.43 to 2.57 Å."}}, "path": {"about": "Structures and energies here are r²SCAN's as relaxed, before the final single points, and energies count from form A. A letter stands for all of a form's copies by symmetry, and a hop may be taken either way. Up to five of the lowest forms are listed, with those on the path. Other atoms than those named may lie well off their sites.", "forms": {"A": {"r2SCAN_energy_eV": 0.0, "is": "Pt 0.5 Å from a site of Cu, with a displaced Cu atom 2.3 Å from it. Nearest to the guest are 2 O at 2.04 to 2.05 Å and 1 Cu at 2.32 Å."}, "B": {"r2SCAN_energy_eV": 0.21, "is": "Pt 0.9 Å from a site of Cu, with a displaced Cu atom 2.4 Å from it. Nearest to the guest are 1 O at 2.12 Å and 4 Cu at 2.43 to 2.57 Å."}, "C": {"r2SCAN_energy_eV": 0.22, "is": "Pt between the sites, with a displaced O atom 2.8 Å from it. Nearest to the guest are 9 Cu at 2.40 to 2.86 Å and 2 O at 2.81 to 2.86 Å."}, "D": {"r2SCAN_energy_eV": 0.23, "is": "Pt between the sites. Nearest to the guest are 1 O at 2.13 Å and 5 Cu at 2.41 to 2.54 Å."}, "E": {"r2SCAN_energy_eV": 0.24, "is": "Pt on a site of Cu, with a displaced Cu atom 3.7 Å from it. Nearest to the guest are 2 O at 2.04 to 2.05 Å."}, "F": {"r2SCAN_energy_eV": 0.28, "is": "Pt 0.3 Å from a site of Cu, with a displaced Cu atom 2.6 Å from it. Nearest to the guest are 2 O at 2.04 to 2.06 Å."}, "G": {"r2SCAN_energy_eV": 0.36, "is": "Pt between the sites, with a displaced O atom 2.1 Å from it. Nearest to the guest are 1 O at 2.08 Å and 4 Cu at 2.43 to 2.60 Å."}}, "hops": [{"hop": 1, "between": ["B", "A"], "largest_moves": "Cu by 1.0 Å and Pt by 0.8 Å", "r2SCAN_energies_along_it_eV": [0.21, 0.46, 0.21, 0.07, 0.0]}, {"hop": 2, "between": ["B", "D"], "largest_moves": "Cu by 0.9 Å, Cu by 0.8 Å and Pt by 0.6 Å", "r2SCAN_energies_along_it_eV": [0.21, 0.33, 0.35, 0.27, 0.23]}, {"hop": 3, "between": ["D", "G"], "largest_moves": "O by 1.4 Å and Pt by 0.9 Å", "r2SCAN_energies_along_it_eV": [0.23, 0.27, 0.5, 0.46, 0.38, 0.36], "is_the_highest": true}, {"hop": 4, "between": ["E", "A"], "largest_moves": "Cu by 3.3 Å, Cu by 2.1 Å and Pt by 0.4 Å", "r2SCAN_energies_along_it_eV": [0.24, 0.3, 0.36, 0.28, 0.28, 0.27, 0.26, 0.19, 0.06, 0.0]}, {"hop": 5, "between": ["F", "E"], "largest_moves": "Cu by 0.9 Å", "r2SCAN_energies_along_it_eV": [0.28, 0.3, 0.29, 0.25, 0.24]}, {"hop": 6, "between": ["A", "F"], "largest_moves": "Cu by 2.4 Å and Pt by 0.5 Å", "r2SCAN_energies_along_it_eV": [0.0, 0.03, 0.13, 0.2, 0.26, 0.28, 0.28]}], "a_sequence_of_hops_that_repeats": [1, 2, 3, 3, 2, 1, 4, 5, 6], "at_the_highest_saddle": "Nearest to the guest are 1 O at 2.07 Å and 4 Cu at 2.42 to 2.54 Å."}, "r2SCAN_as_relaxed_by_sites_in_the_supercell_eV": {"96": 0.6, "192": 0.5, "96, for the larger cell's form and saddle": 0.66}, "structures": {"about": "The cells are the host's r²SCAN ones. The atoms are those within 4.5 Å of the guest, in Å from it, as r²SCAN relaxed them. The saddle needn't lie beside the lowest form.", "space_group": "Pn-3m (224)", "conventional_cell_ang": [[4.246, 0.0, 0.0], [0.0, 4.246, 0.0], [0.0, 0.0, 4.246]], "supercell_ang": [[8.491, 8.491, 8.491], [-8.491, 8.491, -8.491], [-8.491, 8.491, 8.491]], "lowest_form": ["Pt 0.00 0.00 0.00", "O -0.87 1.31 -1.31", "O 1.17 -1.19 1.19", "Cu 2.16 0.60 -0.61", "Cu -1.95 0.25 1.88", "Cu -1.94 -1.88 -0.25", "Cu 0.29 2.27 1.75", "Cu 0.29 -1.75 -2.27", "Cu 2.25 0.13 1.93", "Cu 2.25 -1.93 -0.13", "Cu 0.01 -2.17 2.16", "Cu -1.89 2.41 -0.26", "Cu -1.89 0.26 -2.41", "O -3.02 -0.83 0.83", "Cu 0.34 2.30 -2.30", "O -0.85 -2.91 -1.34", "O -0.86 1.34 2.91", "O 1.36 3.45 0.78", "O 1.36 -0.78 -3.45", "Cu 2.71 2.87 -0.41", "Cu 2.71 0.41 -2.88", "Cu 0.19 0.29 3.99", "Cu 0.19 -4.00 -0.30", "Cu -4.04 0.25 -0.25", "O 3.64 1.46 -1.46"], "highest_saddle": ["Pt 0.00 0.00 0.00", "O -1.70 -1.18 -0.03", "Cu -0.55 0.88 2.18", "Cu -0.45 -2.20 -0.98", "Cu 2.18 0.90 -0.68", "Cu -2.43 0.74 -0.02", "Cu 1.89 -1.27 1.43", "Cu -0.03 0.70 -2.61", "Cu -0.02 2.67 -0.52", "O 1.13 1.93 -1.79", "Cu -2.10 -0.95 1.86", "O 3.09 -0.26 0.43", "O 0.96 1.92 2.76", "O 1.03 -2.83 -1.90", "O 0.88 -2.38 2.53", "Cu 1.99 -1.51 -2.73", "O -1.18 -0.41 -3.57", "Cu 2.00 2.87 1.58", "Cu -0.18 -1.33 3.63", "Cu -0.13 -3.56 1.52", "O -1.17 3.68 0.55", "Cu -2.29 2.72 1.67", "Cu -2.35 -1.57 -2.72", "O -3.24 1.65 -1.51", "Cu 2.02 -3.68 -0.62", "Cu 1.98 0.77 3.74", "Cu -2.23 2.74 -2.58", "Cu 4.13 -1.40 -0.56", "Cu 4.15 0.72 1.56", "Cu -2.41 -3.75 -0.63"]}, "notes_on_the_results": {"doubts": ["The lowest form's or the saddle's largest moves, in the smaller cell and then in HSE06, add up to over 0.8 Å, so HSE06's value is less sure."]}, "warnings_in_any_run_including_those_set_aside": {"cutoff_below_recommended": "The cutoff of 420 eV is below the recommended 500 eV.", "neb_end_point": "The last end point has a residual force of 0.352 eV/Å, so the barrier from this end point is underestimated.", "neb_electronic_states": "The barrier may be based on energies from two different electronic states.", "barrier_in_doubt": "The path is highest at an end point, so it has no barrier, to the accuracy of force_tolerance.", "lost_moment": "An atom or the cell lost its initial magnetic moment."}, "run_times": ["a first look at one charge, with several r²SCAN relaxations side by side, in our DFT code (97 atoms): 513 s on 16 vCPUs (AMD EPYC).", "a stretch of the search, which is many r²SCAN relaxations and elastic bands, in our DFT code, 9 runs (97 to 193 atoms): 1,569 to 6,567 s each on 16 vCPUs (AMD EPYC).", "r²SCAN single point, in our DFT code, 2 runs (97 atoms): 33 to 43 s each on 16 vCPUs (AMD EPYC).", "r²SCAN single point, at the higher cutoff and on the finer mesh, in our DFT code, 6 runs (193 atoms): 283 to 411 s each on 16 vCPUs (AMD EPYC).", "relaxations in r²SCAN and then in HSE06, in our DFT code (97 atoms): 192 s on 16 vCPUs (AMD EPYC).", "elastic bands in r²SCAN and then in HSE06, with their ends' relaxations, in our DFT code, 5 runs (97 atoms): 1,129 to 2,357 s each on 16 vCPUs (AMD EPYC).", "HSE06 single point, in our DFT code (97 atoms): 137 s on 16 vCPUs (AMD EPYC).", "r²SCAN single points that test a closed shell against spin-polarised states, in our DFT code (193 atoms): 705 s on 16 vCPUs (AMD EPYC).", "r²SCAN and HSE06 single points that test a closed shell against spin-polarised states, in our DFT code, 2 runs (97 atoms): 750 to 892 s each on 16 vCPUs (AMD EPYC)."]}